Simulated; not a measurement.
{"formula": "NbO2", "space_group": "I4_1/a", "property": "a calculation that gave no result", "of": "the electronic and static permittivities, Born charges and optical vibrations at Γ", "method": {"name": "the dielectric response, starting from the crystal as relaxed in r²SCAN0", "program": "our DFT code", "in_general": "Perturbation theory gives the electronic permittivity and, except in most magnets, the Born charges. Where it can't take the ground state's functional, another stands in. Harmonic vibrations give the ions' part. Against measurements, r²SCAN's electronic permittivity was typically 5% off (HSE06's 2%), at worst 31% high or 66% low, and the top frequency 3%. Across 120 crystals, r²SCAN's static permittivity was typically 4% off below 20, and 21% above. Our DFT code gives the electrons' response and force constants. A repeat uses VASP. Our own scripts take slopes where runs give only forces or Berry phases, impose symmetry and sum rules, find the modes, and apply Gonze and Lee's formulas."}, "notes": ["Its times may leave out other runs that it had begun."], "structure": {"origin_choice": 2, "cell": {"a": 13.686, "c": 5.917}, "sites": [["Nb", "16f", 0.1145, 0.1251, 0.4733], ["Nb", "16f", 0.1249, 0.3856, 0.2204], ["O", "16f", 0.0127, 0.3745, -0.0047], ["O", "16f", 0.0252, 0.3753, 0.5002], ["O", "16f", 0.1251, 0.0247, 0.7505], ["O", "16f", 0.1248, 0.0131, 0.2547]], "relaxed_in": "r²SCAN0", "starting_structure": "a measured one from the Crystallography Open Database"}, "notes_on_the_results": {"notes": ["It was stopped before it finished."]}, "run_times": {"this_calculation": ["Our DFT code, r²SCAN0 DFPT Γ-point phonons with their ground state, unfinished (48 atoms, 3×3×3 k-mesh): 10 h on 32 vCPUs (AMD EPYC)."]}}